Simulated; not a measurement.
{"formula": "Sb2Te2Se", "space_group": "R-3m", "property": "relaxed structure and ground state", "method": {"name": "HSEsol", "program": "dft", "in_general": "The crystal is relaxed with density functional theory in a plane-wave PAW code, using HSEsol, a hybrid of PBEsol with a quarter of exact exchange at short range, with spin. DFT starts from a learned potential's guess (PET-MAD or PET-OMat) where that lies near the starting structure, and from the starting structure too where the guess goes far. A few collinear magnetic orders are tried wherever a moment survives, and the relaxation keeps the starting symmetry unless such an order lowers it. All this is at 0 K, for perfectly ordered crystals, without zero-point energy, spin–orbit coupling, a Hubbard U or long-range dispersion forces. Here r²SCAN relaxes each crystal first and searches its magnetic orders. HSEsol then relaxes it again on a coarser k-mesh, and its energy is corrected to the usual mesh by the change that r²SCAN shows between the two. In HSE06, where we tested it, that leaves an error of about 2 meV per atom in an insulator, and up to 20 in a metal. Where both functionals give a crystal no moments and a gap of over 0.15 eV, and r²SCAN shows that the coarser mesh displaces its structure, that is corrected in the same way.", "caveats": ["Spin–orbit coupling, which is left out, may narrow or close this gap. In our tests on 257 tellurides, pooled over methods from PBE and r²SCAN to hybrids and G₀W₀, it took 0.2 eV off the gap in the median, and up to 0.6.", "HSEsol keeps HSE06's screening length, which HSE06's authors chose partly by its agreement with 13 solids' measured band gaps, and this crystal may have been among them."]}, "structure": {"cell": {"a": 4.162, "c": 29.976}, "sites": [["Sb", "6c", 0, 0, 0.3923], ["Te", "6c", 0, 0, 0.2173], ["Se", "3a", 0, 0, 0]], "relaxed_in": "HSEsol", "starting_structure": "a measured one from the Crystallography Open Database", "before_relaxation": {"space_group": "R-3m", "cell": {"a": 4.188, "c": 29.937}, "sites": [["Sb", "6c", 0, 0, 0.3942], ["Te", "6c", 0, 0, 0.2146], ["Se", "3a", 0, 0, 0]]}}, "values": {"volume_Å3_per_atom": 29.98, "density_g_per_cm3": 6.4, "formation_energy_eV_per_atom": -0.186, "band_gap_eV": 0.21, "least_direct_gap_eV": 0.21, "magnetic_order": "none"}, "measured": ["Measured at 302 K: a = 4.188 Å and c = 29.937 Å (Anderson and Krause, Acta Crystallographica B, 1974; COD 9007591). The relaxed volume is 1.1% smaller. In the measured cell, the relaxed fractional coordinates put every atom within 0.09 Å of its measured place."], "notes_on_the_results": {"notes": ["Relaxed Sb₂Te₂Se: space group R-3m, 5 atoms in the primitive cell, 29.98 Å³ per atom, 6.40 g/cm³", "Neighbours: Sb has 3 Te at 2.95 Å and 3 Se at 2.98 Å [SbTe₃Se₃ octahedron]. Te has 3 Sb at 2.95 Å. Se has 6 Sb at 2.98 Å.", "The strongest bonds, judged by their lengths, form layers, and the shortest contact between those is Te–Te at 3.87 Å.", "DFT ends in this structure both from the starting structure and from a learned potential's guess. Those two relaxations were in r²SCAN, from whose result HSEsol went on.", "Formation energy: −0.186 eV per atom, from rhombohedral Sb (space group R-3m), trigonal Te (space group P3_121) and trigonal Se (space group P3_121).", "Magnetism: no moments.", "r²SCAN had relaxed the crystal to 32.34 Å³ per atom.", "Band gap (HSEsol): 0.21 eV, direct, at Γ. Spin–orbit coupling, which is left out, may narrow or close this gap. In our tests on 257 tellurides, pooled over methods from PBE and r²SCAN to hybrids and G₀W₀, it took 0.2 eV off the gap in the median, and up to 0.6. On this structure r²SCAN's gap is 0.13 eV, and direct."]}, "run_times": {"this_calculation": ["r²SCAN single point, 9 runs (5 atoms): from 4 s (50 k-points) to 9 s (392 k-points) on 4 vCPUs (AMD EPYC), summing to 56 s.", "r²SCAN relaxation, 5 runs (5 atoms): from 8 s (100 k-points, 6 steps) to 37 s (338 k-points, 6 steps) on 4 vCPUs (AMD EPYC), summing to 87 s.", "HSEsol relaxation, 2 runs (5 atoms, 7 steps): 3.0 min (128 k-points) and 3.5 min (50 k-points) on 16 vCPUs (AMD EPYC).", "HSEsol single point (5 atoms, 50 k-points): 23 s on 16 vCPUs (Intel Xeon).", "r²SCAN single point with band energies, 3 runs (5 atoms, 200 k-points): from 4 s (bands at 3 k-points) to 9 s (bands at 88 k-points) on 4 vCPUs (AMD EPYC), summing to 19 s.", "HSEsol single point with band energies, 4 runs (5 atoms, 100 k-points): from 62 s (bands at 3 k-points) to 95 s (bands at 6 k-points) on 16 vCPUs (Intel Xeon), summing to 4.8 min.", "Together these used 3.3 vCPU-hours."]}}